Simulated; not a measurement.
{"formula": "U2Ni2In", "space_group": "P4/mbm", "property": "magnetic ground state among collinear orders", "method": {"name": "r²SCAN", "program": "dft", "known_error": "On compounds of Ce, Yb and the actinides in our tests, it told rightly whether a magnet has a net moment or is an antiferromagnet in 29 of 41, and gave moments to 30 of 43 that have no magnetic order."}, "notes": ["The moments are spins alone, and a site's is that within a sphere whose radius is about 0.4 of its atom's shortest bond.", "The values with spin–orbit coupling rest on a further run, with no atom moved and the spins started along c. All the others leave it out.", "A partly filled 5f shell has several states in r²SCAN, and a calculation can end in one that is up to 0.1 eV per atom above the lowest, with another gap and another ranking of the magnetic orders. In our tests, r²SCAN's volumes for metals with moments on uranium ran from 4% too small to 7% too large.", "The moments on uranium are the spins alone, without the orbital moment, which opposes the spin and is usually as large or larger. The real moments on uranium, and their order, may be quite different, and in many such metals they vanish.", "The fillings of the 5f orbitals in these states weren't compared, so some of the difference between them may not be a coupling of the spins.", "DFT can miss strong correlation in the 5f bands of uranium, so the real states at the Fermi level may be quite different.", "r²SCAN can give a metal moments that are too large, or that the real one lacks, and can choose the wrong order."], "caution": "Some of these results are doubtful; see the notes after them.", "values": {"magnetic_order": "antiferromagnetic", "kind_of_order_is_decided_in_this_method": true, "net_moment_μB_per_formula_unit": 0.0, "site_moments_μB": {"U": [1.98, -1.98]}, "with_spin_orbit": {"sizes_of_spin_moments_μB": {"U": 1.78}}, "without_it_on_the_same_k_points": {"sizes_of_spin_moments_μB": {"U": 1.98}}, "list_of_orders": [{"order": "the ground state's order (spins opposed in all of the U–U pairs at 3.53 Å, all at 3.55 Å, half at 3.93 Å and none at 5.56 Å)", "energy_meV_per_magnetic_atom": -15.7}, {"order": "spins opposed in all of the U–U pairs at 3.53 Å, all at 3.55 Å, half at 3.93 Å and all at 5.56 Å", "energy_meV_per_magnetic_atom": -11.6}, {"order": "spins opposed in none of the U–U pairs at 3.53 Å, none at 3.55 Å, half at 3.93 Å and all at 5.56 Å", "energy_meV_per_magnetic_atom": -8.7}, {"order": "spins opposed in none of the U–U pairs at 3.53 Å, none at 3.55 Å, all at 3.93 Å and none at 5.56 Å", "energy_meV_per_magnetic_atom": -8.6}, {"order": "parallel spins", "energy_meV_per_magnetic_atom": 0}]}, "structure": {"cell": {"a": 7.479, "c": 3.522}, "sites": [["U", "4g", 0.1722, 0.6722, 0], ["Ni", "4h", 0.3749, 0.8749, 0.5], ["In", "2b", 0, 0, 0.5]], "relaxed_in": "r²SCAN", "starting_structure": "a calculated one from the Materials Project"}, "measured": ["The measured magnetic order of its U atoms is antiferromagnetic (quoted by Pospíšil et al., arXiv:2001.04196, 2020).", "A real order can be non-collinear, or repeat over a longer distance than any of the few arrangements that are calculated."], "ground_state": {"method": "r²SCAN", "program": "dft", "energy_above_hull_meV_per_atom": 98}, "notes_on_the_results": {"notes": ["By their coarse meshes of k-points, the list's energies can be several meV off.", "Spins are opposed in all of the U–U pairs at 3.52 Å and in all at 3.64 Å.", "This is the lowest state found from 12 collinear starts. The list's distances and energies, per U, are from rougher runs with fewer k-points, on the structure relaxed from parallel spins. With the two compared states relaxed and with the full k-points, this state lies 22 meV per U below parallel spins. The list leaves out further states, from −8.6 up."]}}